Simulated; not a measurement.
{"formula": "Sc2Pt4AlGe", "space_group": "Amm2", "property": "relaxed structure and formation energy", "method": {"name": "r²SCAN", "program": "our DFT code", "known_error": "On alloys and other crystals with few anions or none in our tests, it missed measured formation enthalpies by 0.05 eV per atom and volumes by 1.5% on average. Its competing phases and elements may have used any of our builds. Put on one zero, their energies agreed within 0.13 meV per atom in nine of ten, but about one magnetic run in fifty ended in another state."}, "notes": ["A learned potential took the relaxation's first steps, and DFT finished it. No distortion of lower symmetry was looked for, except any that an order of spins or orbitals brings, so the crystal may be unstable against one.", "The values with spin–orbit coupling rest on a further run, with no atom moved. All the others leave it out. In our tests on six compounds, our DFT code and VASP differed by 0.01 eV per atom on average in the coupling's effect on the formation energy.", "The hull is built from a list of measured and predicted phases of these elements, in the same method. Most of those were relaxed by a learned potential and then loosely by DFT, which in a few left the potential's cell as it was.", "In our tests the cohesive energies of 22 transition metals missed by 0.4 eV per atom on average, and a compound carries its elements' errors in proportion.", "The states at the Fermi level are averaged over about 0.1 eV.", "A label such as Sc1 counts that element's sites, in the structure's order.", "The formation energy is relative to hcp Sc (ferromagnetic in r²SCAN, unlike the real metal; the moments lower that metal by about 40 meV per Sc atom), fcc Pt, fcc Al and diamond Ge.", "Our list of phases has no other structure of this formula, so none was compared."], "structure": {"cell": {"a": 7.167, "b": 3.541, "c": 10.404}, "sites": [["Sc", "2a", 0, 0, 0], ["Sc", "2b", 0.5, 0, 0.0759], ["Pt", "4c", 0.2007, 0, 0.671], ["Pt", "4c", 0.2962, 0, 0.409], ["Al", "2a", 0, 0, 0.2769], ["Ge", "2b", 0.5, 0, 0.7983]], "relaxed_in": "r²SCAN", "before_relaxation": {"source": "a calculated one from the Open Quantum Materials Database", "space_group": "Amm2", "cell": {"a": 7.219, "b": 3.559, "c": 10.48}, "sites": [["Sc", "2a", 0, 0, 0], ["Sc", "2b", 0.5, 0, 0.0767], ["Pt", "4c", 0.2003, 0, 0.6705], ["Pt", "4c", 0.2953, 0, 0.4099], ["Al", "2a", 0, 0, 0.2776], ["Ge", "2b", 0.5, 0, 0.7987]]}}, "values": {"formation_energy_eV_per_atom": -1.135, "energy_above_hull_meV_per_atom": 43, "cohesive_energy_eV_per_atom": 5.92, "band_gap_eV": 0.0, "states_at_fermi_level_per_eV_per_atom": 0.28, "unenhanced_sommerfeld_coefficient_mJ_per_K2_per_mol_of_atoms": 0.66, "density_g_per_cm3": 12.2, "volume_Å3_per_atom": 16.5, "magnetic_order": "none", "formation_energy_with_spin_orbit_eV_per_atom": -1.108, "band_gap_with_spin_orbit_eV": 0.0, "states_at_fermi_level_with_spin_orbit_per_eV_per_atom": 0.28, "dimensions_of_bonding": 3, "is_polar": true, "nearest_neighbours_Å": {"Pt–Ge": 2.52, "Pt–Al": 2.53, "Sc–Al": 2.88, "Sc–Pt": 2.88}, "neighbours": {"Sc1": "3 Al (1 at 2.88 and 2 at 2.92 Å), 8 Pt (4 at 2.89 and 4 at 2.92 Å) and 4 Sc (2 at 3.54 and 2 at 3.67 Å)", "Sc2": "8 Pt (4 at 2.88 and 4 at 2.95 Å), 3 Ge (1 at 2.89 and 2 at 2.91 Å) and 4 Sc (2 at 3.54 and 2 at 3.67 Å)", "Pt1": "1 Ge at 2.52 Å, 2 Al at 2.53 Å, 4 Pt (1 at 2.81, 1 at 2.88 and 2 at 3.12 Å) and 4 Sc (2 at 2.89 and 2 at 2.95 Å)", "Pt2": "1 Al at 2.53 Å, 2 Ge at 2.57 Å, 4 Pt (1 at 2.81, 1 at 2.92 and 2 at 3.12 Å) and 4 Sc (2 at 2.88 and 2 at 2.92 Å)", "Al": "6 Pt at 2.53 Å and 3 Sc (1 at 2.88 and 2 at 2.92 Å)", "Ge": "6 Pt (2 at 2.52 and 4 at 2.57 Å) and 3 Sc (1 at 2.89 and 2 at 2.91 Å)"}, "shortest_distances_of_other_pairs_Å": {"Al–Al": 3.54, "Ge–Ge": 3.54}, "lowest_mixture_of_other_formulas": [{"formula": "ScPtGe", "space_group": "Pnma", "share_of_atoms": 0.375, "formation_energy_eV_per_atom": -1.149, "structure_is_from": "the Materials Project"}, {"formula": "ScPt5Al2", "space_group": "I4/mmm", "share_of_atoms": 0.25, "formation_energy_eV_per_atom": -1.143, "structure_is_by_analogy": true}, {"formula": "ScPt2", "space_group": "I4_1/amd", "share_of_atoms": 0.188, "formation_energy_eV_per_atom": -1.218, "structure_is_from": "Alexandria"}, {"formula": "ScPt3Al2", "space_group": "P6_3/mmc", "share_of_atoms": 0.188, "formation_energy_eV_per_atom": -1.243, "structure_is_by_analogy": true}], "energy_above_that_mixture_meV_per_atom": 43}, "notes_on_the_results": {"notes": ["No lower state came from starting with parallel spins."]}, "run_times": {"relaxation_and_ground_state": ["The learned potential PET-MAD, first guess at the structure, which DFT may not use (8 atoms): 9 s on 4 vCPUs (Intel Xeon).", "Our DFT code, r²SCAN single point, 5 runs (8 atoms): from 12 s (240 k-points, light settings) to 28 s (750 k-points) on 4 vCPUs (AMD EPYC), summing to 97 s.", "Our DFT code, r²SCAN relaxation, 2 runs (8 atoms): 13 s (288 k-points, 7 steps) and 22 s (750 k-points, 6 steps) on 16 vCPUs (AMD EPYC).", "Our DFT code, r²SCAN single point with band energies (8 atoms, 400 k-points, bands at 301 k-points): 15 s on 16 vCPUs (AMD EPYC).", "Our DFT code, r²SCAN single point with density of states (8 atoms, 144 k-points, 1,152-point k-mesh for the density of states): 27 s on 4 vCPUs (AMD EPYC).", "Our DFT code, r²SCAN+SOC single point with density of states (8 atoms, 144 k-points, 1,152-point k-mesh for the density of states): 30 s on 16 vCPUs (AMD EPYC).", "Together these used 30 vCPU-minutes."]}}